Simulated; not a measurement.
{"formula": "AmZnPO", "space_group": "R-3m", "property": "plasma frequency and Fermi velocity", "method": {"name": "r²SCAN", "program": "The DFT code and BoltzTraP2 26.3.1", "known_error": "In our tests on 28 metals, its plasma frequencies missed the measured ones by 13% in the median and were mostly too high, most of all in the magnets Fe and FeSn, at 1.7 and 2.6 times the measured."}, "notes": ["BoltzTraP2 interpolated the bands from 420 irreducible k-points. The sums over the Fermi surface are at 300 K, without spin–orbit coupling. The plasma frequency is Drude's, unscreened. All electrons are taken to have one mean free path λ, which isn't calculated. Correlations that make electrons heavier are left out.", "In reality an actinide's 5f bands are much changed by spin–orbit coupling and by correlation, which are left out, so these figures are only a rough guide wherever those bands reach the Fermi level.", "These are the figures of the magnetic order that is given, and can change much with that order.", "The remaining notes are on the crystal's structure and ground state.", "Nearly all the compounds of Am from which the hull is built are copies of like elements' compounds, so a missing competing phase is likelier than usual.", "A partly filled 5f shell has several states in r²SCAN, and a calculation can end in one that is up to 0.1 eV per atom above the lowest, with another gap and another ranking of the magnetic orders. In our tests, r²SCAN's volumes for metals with moments on americium ran from 4 to 15% too large. In our tests against measurement, r²SCAN bound trivalent americium too weakly, by about 0.8 eV for each Am atom, and tetravalent by 0.4. So it can make americium divalent where it really isn't.", "The ground state's moments on americium are the spins alone, without the orbital moments that spin–orbit coupling brings. In trivalent americium, the usual kind, the orbital moment cancels the spin, so americium may really have no moment.", "DFT can miss strong correlation in the 5f bands of americium, so the real states at the Fermi level may be quite different.", "r²SCAN can give a metal moments that are too large, or that the real one lacks, and can choose the wrong order."], "caution": "The crystal's structure or ground state is in some doubt; see the notes after the results.", "structure": {"cell": {"a": 3.939, "c": 30.842}, "sites": [["Am", "6c", 0, 0, 0.1187], ["Zn", "6c", 0, 0, 0.3034], ["P", "6c", 0, 0, 0.3858], ["O", "6c", 0, 0, 0.1946]], "relaxed_in": "r²SCAN", "starting_structure": "a calculated one, made by putting other elements into a structure from the Materials Project or the Crystallography Open Database, with its cell estimated from like compounds, by learned potentials and a fit to DFT's volumes"}, "values": {"plasma_frequency_eV": 1.09, "rms_fermi_velocity_1e5_m_per_s": 1.39, "resistivity_times_mean_free_path_1e-16_ohm_m2": 66.7, "lowest_plasma_frequency_eV": 0.83, "highest_plasma_frequency_eV": 1.19, "resistivity_times_mean_free_path_along_best_axis_1e-16_ohm_m2": 61.6, "resistivity_times_mean_free_path_along_worst_axis_1e-16_ohm_m2": 80.2, "spin_polarisation_of_current_percent": 100}, "ground_state": {"method": "r²SCAN", "program": "dft", "energy_above_hull_meV_per_atom": 0, "magnetic_order": "ferromagnetic", "kind_of_order_is_decided_in_this_method": false}, "notes_on_the_results": {"notes": ["The plasma frequency is 1.19 eV in the ab plane and 0.83 along c, with a root mean square of 1.09.", "The resistivity times λ is 61.6 × 10⁻¹⁶ Ω m² in the ab plane and 80.2 along c, with a harmonic mean of 66.7.", "The mean plasma frequency is 1.09 eV for the majority spin and 0.00 eV for the minority spin, which add in squares. In these sums the two spins have 0.40 and 0.00 states per eV and atom. With one relaxation time, the current's spin polarisation is 100%, in favour of the majority spin.", "The remaining notes are on the crystal's structure and ground state.", "The magnetic order is undecided, since the lowest states are too close to rank with confidence.", "Spin–orbit coupling takes the ground state's density of states at the Fermi level from 0.38 to 0.54 per eV per atom. So large a change may come from a sharp peak, and is then unreliable."]}, "run_times": {"this_property": ["r²SCAN single point with band energies, 5 runs (8 atoms, 784 k-points, spin-polarised): from 19 s (bands at 198 k-points) to 78 s (bands at 420 k-points) on 16 vCPUs, summing to 3.1 min.", "BoltzTraP2, band interpolation and Boltzmann transport, 3 runs (8 atoms, 9 bands): from 4 s (72 irreducible k-points) to 4 s (420 irreducible k-points) on 4 vCPUs (Intel Xeon), summing to 12 s.", "Together these used 51 vCPU-minutes."]}}